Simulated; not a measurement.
{"formula": "LaCrSbO6", "space_group": "Cc", "property": "electronic permittivity and Born charges", "method": {"name": "HSE06 perturbation theory, with the ions held, on the structure from r²SCAN+U (U = 1 eV on Cr), in its magnetic order", "program": "dft", "known_error": "In our tests of HSE06 on 15 magnetic insulators, beside four in which it gave no value or didn't finish, the electronic permittivity was typically 6% from the measured one, and no crystal's mean error was much over 10%, except in two compounds of Eu, whose values were 20 and 51% too high."}, "notes": ["The indices and the reflectance, at normal incidence, hold well below the gap and above the vibrations, and the polarisability is by Clausius and Mossotti's relation. A single permittivity is a mean over directions, and the single index and the reflectance follow from the mean electronic permittivity. The principal indices are listed lowest first, and the birefringence is their spread.", "Tensors have x along a and y in the plane of a and b, and a Born tensor is that of the atom at its site's listed position, with a row for each direction of the field. An element's sites are numbered in the structure's order.", "The structure's stability wasn't tested in HSE06.", "The values leave out spin–orbit coupling.", "The remaining notes are on the crystal's structure and ground state.", "In our tests on oxides, the gap in r²SCAN with a U missed measured ones by 0.5 eV on average, and was about as often too wide as too narrow.", "r²SCAN+U can choose the wrong magnetic order, or give one to a crystal that really has none.", "With a U, an order of the d orbitals can distort a crystal far more than it really does."], "caution": "Some of these results are doubtful; see the notes after them.", "structure": {"cell": {"a": 5.131, "b": 8.992, "c": 10.411, "beta": 90.74}, "sites": [["La", "4a", 0, 0.0049, 0], ["Cr", "4a", 0.0004, 0.3355, 0.2501], ["Sb", "4a", 0.0109, 0.3356, 0.75], ["O", "4a", 0.1355, 0.4978, 0.1439], ["O", "4a", 0.1896, 0.1875, 0.1474], ["O", "4a", 0.2118, 0.1878, 0.6447], ["O", "4a", 0.322, 0.3127, 0.3525], ["O", "4a", 0.3288, 0.3145, 0.8561], ["O", "4a", 0.3933, 0.0109, 0.8548]], "relaxed_in": "r²SCAN+U (U = 1 eV on Cr)", "starting_structure": "a calculated one from the Alexandria database"}, "values": {"electronic_permittivity": 4.19, "refractive_index": 2.05, "principal_refractive_indices": [1.934, 2.1, 2.102], "birefringence": 0.168, "reflectance_below_the_gap": 0.118, "electronic_polarisability_Å3_per_formula_unit": 14.8, "electronic_permittivity_tensor": [[4.39, 0, 0.11], [0, 4.42, 0], [0.11, 0, 3.76]], "born_charges_e": [{"site": "La", "mean": 4.59, "tensor": [[4.17, -0.11, 0.16], [0.28, 4.16, 0.05], [0.03, 0.06, 5.44]]}, {"site": "Cr", "mean": 4.33, "tensor": [[4.76, 0.15, 0.3], [0.15, 4.95, 0.36], [0.23, 0.34, 3.29]]}, {"site": "Sb", "mean": 4.59, "tensor": [[5.37, -0.11, -0.21], [-0.1, 5.54, 0.45], [0.19, -0.4, 2.87]]}, {"site": "O1", "mean": -2.22, "tensor": [[-2.14, -0.39, 0.93], [-0.3, -2.55, 0.48], [0.92, 0.15, -1.97]]}, {"site": "O2", "mean": -2.27, "tensor": [[-2.37, 0.37, -0.17], [0.42, -2.5, -0.81], [-0.29, -0.94, -1.93]]}, {"site": "O3", "mean": -2.27, "tensor": [[-2.98, 0.42, -0.89], [0.28, -1.94, -0.37], [-0.86, -0.4, -1.9]]}, {"site": "O4", "mean": -2.29, "tensor": [[-2.83, 0.16, -0.7], [0.14, -2.06, -0.53], [-0.67, -0.76, -1.99]]}, {"site": "O5", "mean": -2.21, "tensor": [[-2.12, 0.29, -0.11], [0.39, -2.58, -1.07], [-0.31, -0.86, -1.92]]}, {"site": "O6", "mean": -2.26, "tensor": [[-1.86, -0.32, 0.69], [-0.19, -3.03, 0.53], [0.76, 0.55, -1.89]]}]}, "ground_state": {"method": "r²SCAN+U", "program": "dft", "energy_above_hull_meV_per_atom": 22, "magnetic_order": "antiferromagnetic"}, "notes_on_the_results": {"notes": ["Where the gap without exact exchange is narrow or closed, as it is here, HSE06's electronic permittivity can be far off.", "The remaining notes are on the crystal's structure and ground state.", "The crystal's relaxation began in space group P-31c with 18 atoms in the primitive cell, and didn't keep that symmetry.", "Learned potentials relaxed some other structures of this formula and put them higher, and DFT didn't calculate them, so one may still be lower."]}, "run_times": {"this_property": ["HSE06 single point (36 atoms, 20 k-points, spin-polarised): 33 min on 16 vCPUs (AMD EPYC).", "HSE06 DFPT permittivity and Born charges with their ground state (36 atoms, 20 k-points, further k-points of its own for the field's response, spin-polarised): 14 min on 32 vCPUs (AMD EPYC).", "Together these used 16 vCPU-hours."]}}